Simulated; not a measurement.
{"formula": "Ba2Pd6BP", "space_group": "R-3m", "property": "orbital make-up of the electronic states", "method": {"name": "r²SCAN, with Löwdin's projections of the states", "program": "our DFT code", "known_error": "In our tests on 61 crystals, our DFT code and VASP agreed within 0.05 eV on a centre and 1 point on a share nine times in ten, but another choice of orbitals often changes a share by 10 to 60% of itself, and typically moves a centre by 0.1 eV, or by 0.3 for an early metal's d and 0.7 for a metal's p."}, "notes": ["Our DFT code projects the states on free atoms' orbitals, made orthogonal by Löwdin's method, and our own script averages over energy, so counts and shares are approximate.", "A shell's centre is the mean energy of the middle 80% of its filled states, over all its element's atoms, and its marks are the means around their 10% and 90% points. Its count includes its share of the bonds, so a formally empty shell has one too.", "Energies are from the Fermi level, and states are counted down to −12 eV, or −17 for Ba 5p, B 2p and P 3p. A shell may have gaps between its marks, so its centre is a mean and needn't be a level. Weight in a distant band can pull a mark far out, and the centre too.", "Densities of states are of both spins, and are converged to about 5%, except beside narrow peaks and in dips. Those at the Fermi level are averaged over about 0.1 eV, so beside a steep edge they take in its tail.", "The rest of the states lies in shells that aren't named, such as most elements' outer s, or in no orbital, as between the atoms. Most metals' empty p shells aren't projected on, so their neighbours' counts and shares take in part of that weight.", "The empty d shell of Ba is projected on for the shares, and not for the counts.", "The d shell of Ba is wide enough to take in part of the neighbours' states, so its weight at the Fermi level can be too high.", "These states are calculated without spin–orbit coupling, which would split Ba 5p."], "values": {"filled_shells": {"Ba 5p": {"electrons_per_atom": 6.0, "centre_eV": -13.48, "lower_mark_eV": -13.8, "upper_mark_eV": -12.3}, "Pd 4d": {"electrons_per_atom": 9.4, "centre_eV": -3.06, "lower_mark_eV": -4.9, "upper_mark_eV": -1.7}, "B 2p": {"electrons_per_atom": 2.5, "centre_eV": -3.93, "lower_mark_eV": -6.0, "upper_mark_eV": -0.4}, "P 3p": {"electrons_per_atom": 4.0, "centre_eV": -3.68, "lower_mark_eV": -6.1, "upper_mark_eV": -0.5}}, "states_at_the_fermi_level_per_eV_per_atom": 0.4, "mean_states_per_eV_per_atom_in_ranges_from_the_fermi_level": {"−1.5 to 0 eV": 0.35, "−0.3 to 0 eV": 0.57, "0 to 0.3 eV": 0.58, "0 to 1.5 eV": 0.33}, "shares_at_the_fermi_level_percent": {"Pd 4d": 39, "Ba 5d": 15, "B 2p": 14, "P 3p": 12, "the rest": 20}, "states_at_the_fermi_level_per_eV_per_atom_of_its_element": {"Ba 5d": 0.3, "Pd 4d": 0.26, "B 2p": 0.55, "P 3p": 0.48}}, "structure": {"cell": {"a": 6.106, "c": 17.622}, "sites": [["Ba", "6c", 0, 0, 0.2193], ["Pd", "18h", 0.1537, 0.8463, 0.6087], ["B", "3a", 0, 0, 0], ["P", "3b", 0, 0, 0.5]], "relaxed_in": "r²SCAN", "starting_structure": "a calculated one from the Alexandria database"}, "ground_state": {"method": "r²SCAN", "program": "our DFT code", "energy_above_hull_meV_per_atom": 70, "magnetic_order": "none"}, "notes_on_the_results": {"notes": ["Within 1.5 eV of the Fermi level the density of states, per eV and atom and averaged over about 0.1 eV, is highest (0.77) at the lower end of that range. Within 1.5 eV of the Fermi level it is lowest (0.20) at +0.65 eV."]}, "run_times": {"this_property": ["Our DFT code, r²SCAN single point with density of states, 2 runs (10 atoms, 7×7×7 k-mesh, 13×13×13 k-mesh for the density of states): 24 s each on 16 vCPUs (AMD EPYC).", "Of these, the runs added for the analysis of the shells (methods run: r²SCAN) used 6.4 vCPU-minutes.", "Of these, the runs added for the analysis of the Fermi level (methods run: r²SCAN) used 6.4 vCPU-minutes.", "A calculation may also rest on runs that weren't added for it."]}}